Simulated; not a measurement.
{"material": "ZrO2 with La on 12.5% of the cation sites and compensating vacancies on 3.12% of the O sites, with the dopants clustered on neighbouring sites, stress-free", "wanted": "its permittivity, stiffness and piezoelectric constants", "series": ["ZrO2 with 4 La on cation sites and 2 anion vacancies, in a cell of 32 formula units, stress-free: the dopants' arrangement changes", "ZrO2 with 4 X on cation sites and 2 anion vacancies, in a cell of 32 formula units, with the dopants clustered on neighbouring sites, stress-free: the element X changes"], "method": "Plane-wave PAW DFT in our DFT code, at 0 K, in a neutral periodic cell of 32 formula units, Zr28La4O62, with a smooth cutoff centred at 570 eV (510 in HSE06). Structures were searched with the learned potential PET-MAD, and relaxed on the forces of r²SCAN+rVV10. Vacancies and guest anions are on the lowest sites that a search of each stress-free phase found. The search for the tetragonal phase leans against forms in which Hf and Zr lose their eighth bond, so such a form can lie lower. The cell's edges are relaxed and its angles held, but for the monoclinic one. Values in r²SCAN, PBEsol, LDA and HSE06 are each relaxed again in that functional, on its own lattice. Gaps are between the last filled and the first empty level on four k-points that include Γ, after a search for lower electronic states. Optical permittivities and Born charges are by perturbation theory, on k-points that our DFT code refines. The ions' harmonic response, the stiffness and the Berry phases are by finite differences on the k-point (¼, ¼, ¼), and in HSE06 on those four points.", "definitions": "Permittivities are relative and at fixed strain, stiffnesses are at fixed field, and piezoelectric constants are the proper ones. All are those of one domain, with no part from moving walls, hopping defects or a change of phase. Axes 1, 2 and 3 are x, y and z, which lie along or near each cell's a, b and c. In the polar phase a is the long axis, and c points along the polarisation as counted from the fluorite structure. The tetragonal phase has a cell like the fluorite's, and its fourfold axis is that of its largest shift, which is usually a. d33f is along c, with the plane across it clamped. A mean is a third of the trace. The effective polar frequency is that at which one vibration with all the Born charges' strength would give the ions' part of the permittivity. The shifts are means along axis 3, for a field or a strain along it, and linearity is tested only there. Coordinations are Hoppe's effective ones.", "known_errors": ["Mean errors of r²SCAN+rVV10 against measurements at room temperature, with marks that were set beforehand: monoclinic and polar fluorites' static permittivity, 17% on 4 values (mark 25%); bulk yttria-stabilised zirconia's static permittivity, 21% on 4 values (mark 20%) and 44% on 1 change with doping, which misses; doped tetragonal and cubic films' static permittivity, 41% on 6 values (mark 25%), which misses; yttria-stabilised zirconia's optical permittivity, 9% on 1 value (mark 10%).", "For HfO2 and its alloys alone, the sizes were off by these amounts: static permittivity −31 to +145% (8 values).", "For ZrO2 and its alloys alone, the sizes were off by these amounts: static permittivity −11 to +27% (6 values); optical permittivity +9% (1 value).", "Laboratories differ by up to about half on these permittivities. Stiffnesses, piezoelectric constants, strained films and uncompensated vacancies weren't checked against measurements.", "Against denser k-meshes, in one or two doped cells, the semilocal permittivities, stiffnesses and e33 moved by 0.2% at most, and the shears' e by under 2%, but the one k-point splits tetragonal HfO2's two equal principal values by up to 6%.", "In 16 polar cells VASP, along our DFT code's patterns of shifts, differed on average by 2.9% in the ions' part of ε33, 3.7% in e33 and 0.6% in C33.", "In 3 doped hafnias, the standard deviation between two or three quasi-random arrangements was 0 to 2% in the monoclinic phase's mean static permittivity, 1 to 5% in the polar one's, 18 to 39% in the tetragonal one's and 7 to 43% in e33.", "In 5 doped zirconias, the standard deviation between two or three quasi-random arrangements was 0 to 1% in the monoclinic phase's mean static permittivity, 1 to 10% in the polar one's, 2 to 7% in the tetragonal one's and 3 to 32% in e33."], "doubts": ["Some of these results are doubtful; see the notes after them."], "phases": {"polar orthorhombic (Pca2₁)": {"mean_static_permittivity": {"r²SCAN+rVV10": 37.2, "r²SCAN": 37.6, "PBEsol": 37.2, "HSE06": 40.0}, "static_permittivity_11_22_33": {"r²SCAN+rVV10": [28.5, 30.1, 53.0], "r²SCAN": [28.9, 32.1, 52.0], "PBEsol": [28.8, 32.1, 50.6], "HSE06": [29.2, 32.7, 58.0]}, "mean_optical_permittivity": {"r²SCAN+rVV10": 4.94, "r²SCAN": 4.91, "PBEsol": 5.38, "HSE06": 4.57}, "e33_C_per_m2": {"r²SCAN+rVV10": 1.24, "r²SCAN": 1.32, "PBEsol": 1.03}, "e31_C_per_m2": {"r²SCAN+rVV10": 1.29, "r²SCAN": 0.84, "PBEsol": 0.8}, "e32_C_per_m2": {"r²SCAN+rVV10": -1.17, "r²SCAN": -1.58, "PBEsol": -0.42}, "e15_C_per_m2": {"r²SCAN+rVV10": 0.96, "r²SCAN": 0.99, "PBEsol": 0.49}, "e24_C_per_m2": {"r²SCAN+rVV10": 1.07, "r²SCAN": 1.14, "PBEsol": 1.08}, "d33_pm_per_V": {"r²SCAN+rVV10": 12.0, "r²SCAN": 122.7, "PBEsol": 4.1}, "d31_pm_per_V": {"r²SCAN+rVV10": 23.5, "r²SCAN": 268.2, "PBEsol": 5.2}, "d32_pm_per_V": {"r²SCAN+rVV10": -20.5, "r²SCAN": -218.0, "PBEsol": -4.6}, "d15_pm_per_V": {"r²SCAN+rVV10": 46.9, "r²SCAN": 508.2, "PBEsol": 10.9}, "d24_pm_per_V": {"r²SCAN+rVV10": 17.8, "r²SCAN": 97.9, "PBEsol": 18.1}, "d33f_pm_per_V": {"r²SCAN+rVV10": 7.93, "r²SCAN": 15.98, "PBEsol": 3.72}, "C11_C22_C33_GPa": {"r²SCAN+rVV10": [286, 359, 362], "r²SCAN": [266, 349, 352], "PBEsol": [285, 355, 356]}, "C23_C13_C12_GPa": {"r²SCAN+rVV10": [139, 96, 131], "r²SCAN": [138, 87, 130], "PBEsol": [131, 99, 120]}, "C44_C55_C66_GPa": {"r²SCAN+rVV10": [64, 32, 84], "r²SCAN": [62, 19, 83], "PBEsol": [59, 48, 78]}, "Hill_bulk_and_shear_moduli_GPa": {"r²SCAN+rVV10": [184, 66], "r²SCAN": [131, 42], "PBEsol": [185, 75]}, "gap_eV": {"r²SCAN+rVV10": 4.01, "r²SCAN": 4.03, "PBEsol": 3.57, "HSE06": 5.14}, "lattice_constants_A": {"r²SCAN+rVV10": [5.298, 5.138, 5.184], "r²SCAN": [5.319, 5.147, 5.197], "PBEsol": [5.278, 5.128, 5.169], "HSE06": [5.304, 5.133, 5.181]}, "no_value": {"LDA": "It relaxed to a structure nearer to the tetragonal phase. It ended 0.26 Å rms from the pure tetragonal phase, with 3 atoms over 0.7 Å from its sites, and 15% of the way to the polar phase.", "HSE06": "It's unstable against some strain, so nothing that rests on its stiffness is given."}, "what_explains_them_in_r²SCAN+rVV10": {"volume_per_cation_site_A3": 35.28, "density_g_per_cm3": 6.034, "by_element": {"La": {"coordination": 6.8, "bond_A": 2.405, "bader_charge_e": 2.14, "mean_born_charge_e": 4.27, "shift_against_O_pm_per_MV_per_cm": 1.71, "shift_against_O_pm_per_percent_of_strain": -0.9}, "Zr": {"coordination": 6.4, "bond_A": 2.142, "bader_charge_e": 2.68, "mean_born_charge_e": 5.35, "shift_against_O_pm_per_MV_per_cm": 2.24, "shift_against_O_pm_per_percent_of_strain": 0.6}, "O": {"coordination": 3.2, "bond_A": 2.156, "bader_charge_e": -1.35, "mean_born_charge_e": -2.69}}, "largest_shear_stress_that_the_held_shape_leaves_GPa": 0.6, "anions'_mean_polar_shift_A": 0.206, "vacancies'_and_guest_anions'_sites": [{"what": "anion vacancy", "bonded_sites": ["La", "Zr", "Zr"], "nearest_dopant_A": 2.1, "nearest_vacancy_A": 3.2}, {"what": "anion vacancy", "bonded_sites": ["Zr", "Zr", "Zr", "Zr"], "nearest_dopant_A": 4.1, "nearest_vacancy_A": 3.2}], "effective_polar_frequency_per_cm": 232, "ions'_part_of_the_permittivity_33": {"linear": 48.0, "between fields of ±1 MV/cm": 46.6}, "with_the_ions_clamped": {"e33_C_per_m2": 0.49, "C33_GPa": 412}, "ions'_part_of_e33_C_per_m2": {"linear": 0.74, "between strains of ±0.5%": 0.72}}}, "tetragonal (P4₂/nmc)": {"mean_static_permittivity": {"r²SCAN+rVV10": 32.4, "r²SCAN": 35.4, "PBEsol": 34.1, "LDA": 42.9, "HSE06": 33.4}, "static_permittivity's_principal_values": {"r²SCAN+rVV10": [24.2, 33.5, 39.5], "r²SCAN": [25.5, 35.1, 45.6], "PBEsol": [25.5, 35.4, 41.4], "LDA": [23.3, 43.8, 61.7], "HSE06": [24.8, 33.6, 41.9]}, "mean_optical_permittivity": {"r²SCAN+rVV10": 4.96, "r²SCAN": 4.93, "PBEsol": 5.41, "LDA": 5.46, "HSE06": 4.59}, "Hill_bulk_and_shear_moduli_GPa": {"r²SCAN+rVV10": [188, 74]}, "gap_eV": {"r²SCAN+rVV10": 4.23, "r²SCAN": 4.21, "PBEsol": 3.76, "LDA": 3.73, "HSE06": 5.38}, "lattice_constants_A": {"r²SCAN+rVV10": [5.234, 5.165, 5.154], "r²SCAN": [5.265, 5.187, 5.176], "PBEsol": [5.211, 5.15, 5.139], "LDA": [5.149, 5.11, 5.099], "HSE06": [5.247, 5.171, 5.16]}, "share_of_Hf_and_Zr_with_eight_bonds_of_those_that_vacancies_allow": {"r²SCAN+rVV10": 0.48, "r²SCAN": 0.38, "PBEsol": 0.52, "LDA": 0.95, "HSE06": 0.38}, "what_explains_them_in_r²SCAN+rVV10": {"volume_per_cation_site_A3": 34.83, "density_g_per_cm3": 6.111, "by_element": {"La": {"coordination": 7.4, "bond_A": 2.425, "bader_charge_e": 2.14, "mean_born_charge_e": 4.21, "shift_against_O_pm_per_MV_per_cm": 0.95}, "Zr": {"coordination": 6.5, "bond_A": 2.147, "bader_charge_e": 2.69, "mean_born_charge_e": 5.39, "shift_against_O_pm_per_MV_per_cm": 1.26}, "O": {"coordination": 3.3, "bond_A": 2.165, "bader_charge_e": -1.35, "mean_born_charge_e": -2.71}}, "largest_shear_stress_that_the_held_shape_leaves_GPa": 0.4, "anions'_mean_tetragonal_shift_along_a_b_c_A": [0.2, 0.02, 0.03], "vacancies'_and_guest_anions'_sites": [{"what": "anion vacancy", "bonded_sites": ["Zr", "Zr", "Zr", "Zr"], "nearest_dopant_A": 4.2, "nearest_vacancy_A": 7.3}, {"what": "anion vacancy", "bonded_sites": ["Zr", "Zr", "Zr", "Zr"], "nearest_dopant_A": 4.1, "nearest_vacancy_A": 7.3}], "effective_polar_frequency_per_cm": 252, "ions'_part_of_the_permittivity_33": {"linear": 29.9, "between fields of ±1 MV/cm": 30.1}}}, "monoclinic (P2₁/c)": {"mean_static_permittivity": {"r²SCAN+rVV10": 25.6, "r²SCAN": 24.8, "PBEsol": 24.4, "LDA": 22.0, "HSE06": 23.0}, "static_permittivity's_principal_values": {"r²SCAN+rVV10": [20.4, 23.3, 33.1], "r²SCAN": [21.0, 24.0, 29.5], "PBEsol": [21.2, 24.9, 27.3], "LDA": [19.3, 22.5, 24.3], "HSE06": [20.3, 23.4, 25.3]}, "mean_optical_permittivity": {"r²SCAN+rVV10": 4.78, "r²SCAN": 4.74, "PBEsol": 5.18, "LDA": 5.19, "HSE06": 4.41}, "Hill_bulk_and_shear_moduli_GPa": {"r²SCAN+rVV10": [166, 75]}, "gap_eV": {"r²SCAN+rVV10": 4.22, "r²SCAN": 4.26, "PBEsol": 3.73, "LDA": 3.69, "HSE06": 5.43}, "lattice_constants_A": {"r²SCAN+rVV10": [5.383, 5.203, 5.252], "r²SCAN": [5.412, 5.222, 5.256], "PBEsol": [5.375, 5.196, 5.238], "LDA": [5.318, 5.153, 5.205], "HSE06": [5.402, 5.215, 5.234]}, "what_explains_them_in_r²SCAN+rVV10": {"angles_deg": [90.0, 90.0, 97.6], "volume_per_cation_site_A3": 36.45, "density_g_per_cm3": 5.84, "by_element": {"La": {"coordination": 6.3, "bond_A": 2.403, "bader_charge_e": 2.15, "mean_born_charge_e": 4.3, "shift_against_O_pm_per_MV_per_cm": 1.11}, "Zr": {"coordination": 6.3, "bond_A": 2.132, "bader_charge_e": 2.67, "mean_born_charge_e": 5.27, "shift_against_O_pm_per_MV_per_cm": 0.95}, "O": {"coordination": 3.2, "bond_A": 2.146, "bader_charge_e": -1.34, "mean_born_charge_e": -2.66}}, "largest_shear_stress_that_the_held_shape_leaves_GPa": 0.7, "vacancies'_and_guest_anions'_sites": [{"what": "anion vacancy", "bonded_sites": ["Zr", "Zr", "Zr", "Zr"], "nearest_dopant_A": 3.9, "nearest_vacancy_A": 3.0}, {"what": "anion vacancy", "bonded_sites": ["La", "Zr", "Zr"], "nearest_dopant_A": 2.1, "nearest_vacancy_A": 3.0}], "effective_polar_frequency_per_cm": 284, "ions'_part_of_the_permittivity_33": {"linear": 22.0, "between fields of ±1 MV/cm": 23.5}}}}, "changes": {"from": "ZrO2 with La on 12.5% of the cation sites and compensating vacancies on 3.12% of the O sites, stress-free", "the polar phase's mean static permittivity": {"r²SCAN+rVV10": 7.6, "r²SCAN": 7.0, "PBEsol": 5.7, "HSE06": 10.3, "methods_agree_on_the_sign": "yes", "note": "In at least one method the other case's polar cell is far from its pure phase."}, "the polar phase's e33, in C/m²": {"r²SCAN+rVV10": 1.74, "r²SCAN": 1.82, "PBEsol": 1.33, "methods_agree_on_the_sign": "yes", "note": "In at least one method the other case's polar cell is far from its pure phase."}, "the polar phase's d33 with its plane clamped, in pm/V": {"r²SCAN+rVV10": 9.31, "r²SCAN": 17.38, "PBEsol": 4.6, "methods_agree_on_the_sign": "yes", "note": "In at least one method the other case's polar cell is far from its pure phase."}, "the tetragonal phase's mean static permittivity": {"r²SCAN+rVV10": -8.3, "r²SCAN": -7.7, "PBEsol": -8.3, "LDA": 9.3, "HSE06": -3.3, "methods_agree_on_the_sign": "no", "note": "In at least one method the other case's tetragonal cell is far from its pure phase."}, "the monoclinic phase's mean static permittivity": {"r²SCAN+rVV10": 4.6, "r²SCAN": 3.3, "PBEsol": 2.6, "LDA": 1.6, "HSE06": 2.2, "methods_agree_on_the_sign": "yes"}}, "r²SCAN+rVV10_structure_of_the_polar_phase": {"cell_A": [[10.596, 0.0, 0.0], [0.0, 10.276, 0.0], [0.0, 0.0, 10.369]], "fractional_positions": {"La": "0.9974 0.0103 0.9933; 0.9968 0.7390 0.7451; 0.7428 0.0079 0.7452; 0.7515 0.7468 0.0018", "Zr": "0.9878 0.9909 0.4989; 0.0144 0.7641 0.2544; 0.0204 0.4937 0.9958; 0.9885 0.4916 0.4934; 0.0151 0.2555 0.7326; 0.0144 0.2568 0.2548; 0.7642 0.9927 0.2529; 0.7337 0.7629 0.4965; 0.7407 0.5082 0.7259; 0.7603 0.4842 0.2650; 0.7323 0.2556 0.0074; 0.7351 0.2542 0.5049; 0.4910 0.9999 0.9998; 0.4824 0.9896 0.5032; 0.5063 0.7558 0.7503; 0.5162 0.7612 0.2473; 0.4849 0.4913 0.0047; 0.4793 0.4906 0.5032; 0.5089 0.2565 0.7591; 0.5157 0.2574 0.2581; 0.2585 0.9826 0.7528; 0.2681 0.9921 0.2524; 0.2388 0.7601 0.0010; 0.2368 0.7586 0.4960; 0.2667 0.4865 0.7513; 0.2706 0.4966 0.2523; 0.2401 0.2544 0.0019; 0.2400 0.2526 0.4987", "O": "0.8685 0.8770 0.8703; 0.8729 0.8694 0.6066; 0.8657 0.8607 0.3747; 0.8886 0.8701 0.1409; 0.8849 0.5425 0.8628; 0.8341 0.6081 0.5770; 0.9283 0.5928 0.3196; 0.8847 0.3768 0.6334; 0.8627 0.3559 0.3780; 0.8867 0.4022 0.1142; 0.8806 0.2068 0.8652; 0.8512 0.1254 0.5855; 0.9346 0.0981 0.3359; 0.8237 0.1281 0.1153; 0.5943 0.8833 0.8784; 0.6166 0.8755 0.6141; 0.6137 0.8897 0.3743; 0.6354 0.9017 0.1298; 0.6791 0.6715 0.8008; 0.5852 0.6326 0.5791; 0.6878 0.6590 0.3170; 0.5712 0.6425 0.0875; 0.6225 0.4003 0.8745; 0.6281 0.3774 0.6257; 0.6165 0.3950 0.3801; 0.6405 0.3923 0.1314; 0.6319 0.1512 0.8749; 0.5830 0.1383 0.6031; 0.6752 0.1518 0.3492; 0.5719 0.1542 0.1017; 0.3622 0.8503 0.8722; 0.3791 0.8554 0.6225; 0.3665 0.8598 0.3729; 0.3941 0.8615 0.1220; 0.4295 0.5894 0.8304; 0.3247 0.5975 0.5875; 0.4329 0.5989 0.3357; 0.3236 0.5972 0.0821; 0.3648 0.3569 0.8760; 0.3836 0.3537 0.6261; 0.3652 0.3606 0.3762; 0.3919 0.3568 0.1264; 0.4063 0.0981 0.8316; 0.3259 0.0941 0.5782; 0.4283 0.0984 0.3352; 0.3191 0.0932 0.0798; 0.1317 0.8744 0.8704; 0.1347 0.8909 0.6162; 0.1175 0.8941 0.3739; 0.1496 0.8821 0.1325; 0.1665 0.6157 0.8595; 0.0825 0.6472 0.5528; 0.1843 0.6589 0.3172; 0.0414 0.6689 0.0726; 0.1142 0.3722 0.8673; 0.1370 0.3910 0.6205; 0.1143 0.3914 0.3709; 0.1522 0.4056 0.1195; 0.1515 0.1327 0.8370; 0.0848 0.1511 0.5792; 0.1808 0.1559 0.3291; 0.0821 0.1840 0.0929"}}, "notes_on_the_results": {"doubts": ["In every method the polar cell lies 32 to 37% of the way from the pure phase to the tetragonal phase, so its piezoelectric constants can be far from an undistorted one's.", "In HSE06 the polar cell would deform if it were wholly free, so its permittivity is only that of a held cell.", "The polar phase's softest strain has a modulus of 22 GPa in r²SCAN+rVV10, 2 GPa in r²SCAN and 45 GPa in PBEsol, so the constants d that involve it are uncertain.", "In r²SCAN+rVV10, r²SCAN, PBEsol and HSE06 the tetragonal cell has distorted with the cell's own period, and only 38 to 52% of the Hf and Zr that could have eight bonds keep them. That can halve its permittivity. The other methods are in a less distorted form.", "The tetragonal phase's atoms moved further after its cell was relaxed, which leaves a stress of 1.2 GPa in r²SCAN+rVV10 and 1.2 GPa in PBEsol.", "Of two searches for the stress-free monoclinic phase, before any neutral vacancy was added, the less distorted cell was kept, which lay 17% of the way to another phase or variant. The other, at 31%, was 3 meV per formula unit lower in r²SCAN+rVV10."]}, "run_times": ["one phase's search with PET-MAD, and its r²SCAN+rVV10 relaxations in our DFT code, 6 runs (94 atoms): 2,173 to 9,671 s each on 8 vCPUs (Intel Xeon).", "r²SCAN+rVV10 relaxations and responses to fields and strains, for 3 phases, in our DFT code (94 atoms): 7,492 s on 16 vCPUs (Intel Xeon).", "the phases relaxed again in r²SCAN, in our DFT code, with steps from PET-MAD (94 atoms): 1,459 s on 8 vCPUs (Intel Xeon).", "r²SCAN relaxations and responses to fields and strains, for 3 phases, in our DFT code (94 atoms): 2,811 s on 16 vCPUs (Intel Xeon).", "the phases relaxed again in PBEsol, in our DFT code, with steps from PET-MAD (94 atoms): 1,050 s on 8 vCPUs (Intel Xeon).", "PBEsol relaxations and responses to fields and strains, for 3 phases, in our DFT code (94 atoms): 1,415 s on 16 vCPUs (Intel Xeon).", "the phases relaxed again in LDA, in our DFT code, with steps from PET-MAD (94 atoms): 1,687 s on 8 vCPUs (Intel Xeon).", "LDA relaxations and responses to fields and strains, for 2 phases, in our DFT code (94 atoms): 1,424 s on 16 vCPUs (Intel Xeon).", "HSE06 relaxations and responses to fields and strains, for 3 phases, in our DFT code (94 atoms): 13,520 s on 16 vCPUs (AMD EPYC)."]}